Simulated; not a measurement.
{"formula": "AgBr2Cl", "space_group": "Cm", "property": "effective masses", "method": {"name": "r²SCAN+rVV10 without spin–orbit coupling or phonons, as the bare bands' conductivity masses, averaged over each edge's carriers at 300 K", "program": "The DFT code and BoltzTraP2 26.3.1"}, "notes": ["A carrier's mass is the harmonic mean over directions.", "The distance to the next band is the least at one k-point, among the states within 0.1 eV of the edge.", "Coordinates of k are in the reciprocal axes of the conventional cell."], "caution": "Some of these results are doubtful; see the notes after them.", "values": {"electron_mass_mₑ": 0.39, "electron_masses_by_direction_mₑ": {"at 16° from [101]": 0.14, "along b": 1.6, "at 18° from [10−1]": 5.1}, "electron_density_of_states_mass_mₑ": 1.0, "effective_density_of_conduction_states_at_300_K_per_cm3": 2.5e+19, "conduction_bottom_at": "zone-boundary point k = (1, 0, 0)", "distance_to_the_next_conduction_band_eV": 3.7, "hole_mass_mₑ": 1.1, "hole_masses_by_direction_mₑ": {"along b": 0.67, "along c": 0.91, "normal to the bc plane": 7.8}, "hole_density_of_states_mass_mₑ": 1.6, "effective_density_of_valence_states_at_300_K_per_cm3": 4.9e+19, "valence_top_at": "zone-boundary point k = (1, 0, −0.5)", "distance_to_the_next_valence_band_eV": 0.78}, "structure": {"cell": {"a": 7.114, "b": 3.987, "c": 7.461, "beta": 91.89}, "sites": [["Ag", "2a", 0, 0, 0], ["Br", "2a", 0.334, 0, 0.2246], ["Br", "2a", 0.4964, 0, 0.5201], ["Cl", "2a", 0.6651, 0, 0.8336]], "relaxed_in": "r²SCAN+rVV10", "starting_structure": "a calculated one from the Alexandria database"}, "ground_state": {"method": "r²SCAN+rVV10", "program": "dft", "energy_above_hull_meV_per_atom": 39, "magnetic_order": "none"}, "notes_on_the_results": {"notes": ["The gap of these bands, 0.84 eV, is well under HSE06's with spin–orbit coupling, 1.70, so a light band's mass is probably too light.", "The remaining notes are on the crystal's structure and ground state.", "At its size, the gap in r²SCAN+rVV10 is typically 20 to 40% too narrow, by our tests, and can be under half the real one."], "on_the_method": {"known_error": "These bands' gap is far from HSE06's, which our tests don't cover, and a light band's mass can then be off by a factor of two or more."}}, "run_times": {"this_property": ["r²SCAN+rVV10 single point with band energies, 3 runs (4 atoms, 243 k-points): from 12 s (bands at 148 k-points) to 34 s (bands at 262 k-points) on 4 vCPUs (Intel Xeon), summing to 69 s.", "r²SCAN+rVV10 single point with band energies, 2 runs (4 atoms, 243 k-points, bands at 320 k-points): 5 to 12 s each on 16 vCPUs.", "BoltzTraP2, band interpolation and Boltzmann transport (4 atoms, 2 bands, 656 irreducible k-points): 10 s on 4 vCPUs (AMD EPYC).", "Together these used 9.8 vCPU-minutes."]}}